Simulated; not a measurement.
{"formula": "Cu2Cr2O7", "space_group": "C2/c", "property": "relaxed structure and formation energy", "method": {"name": "r²SCAN+U (U = 3 eV on Cu and 1 eV on Cr)", "program": "dft", "known_error": "On oxides, oxysalts and halides of mono- and divalent Cu in our tests, each left out of the fit of its elements' energies, it missed measured formation enthalpies by 0.02 eV per atom on average. Its competing phases and elements may have used one too. Put on one zero, their energies agreed within 0.13 meV per atom in nine of ten, but about one magnetic run in fifty ended in another state."}, "notes": ["A learned potential took the relaxation's first steps, and DFT finished it. No distortion of lower symmetry was looked for, except any that an order of spins or orbitals brings, so the crystal may be unstable against one.", "The hull is built from a list of measured and predicted phases of these elements, in the same method. Most of those were relaxed by a learned potential and then loosely by DFT, which in a few left the potential's cell as it was.", "The energies of the metals with a U, and of O₂, F₂ and Cl₂, each have a shift that is fitted to measured formation enthalpies.", "A label such as O1 counts that element's sites, in the structure's order.", "The formation energy is relative to Cu's fitted energy, Cr's fitted energy and O₂'s fitted energy.", "In our tests on ten oxides and oxychlorides of divalent Cu, the gap in r²SCAN with a U missed measured ones by 0.4 eV on average, and was from 1.0 too narrow to 0.4 too wide.", "r²SCAN+U can choose the wrong magnetic order, or give one to a crystal that really has none."], "caution": "Some of these results are doubtful; see the notes after them.", "values": {"formation_energy_eV_per_atom": -1.385, "energy_above_hull_meV_per_atom": 72, "band_gap_eV": 0.06, "gap_is_direct": false, "least_direct_gap_eV": 0.21, "density_g_per_cm3": 4.01, "volume_Å3_per_atom": 12.93, "magnetic_order": "ferrimagnetic", "kind_of_order_is_decided_in_this_method": true, "net_moment_μB_per_formula_unit": 0.0, "dimensions_of_bonding": 3, "is_polar": false, "nearest_neighbours_Å": {"Cr–O": 1.63, "Cu–O": 1.92}, "neighbours": {"Cu": "5 O at 1.92 to 2.19 Å", "Cr": "4 O at 1.63 to 1.75 Å [CrO₄ tetrahedron, angles 104 to 114°]", "O1": "2 Cr at 1.75 Å (135° apart)", "O2": "1 Cr at 1.69 Å and 2 Cu at 1.92 and 2.19 Å", "O3": "1 Cr at 1.70 Å and 2 Cu at 1.97 and 1.99 Å", "O4": "1 Cr at 1.63 Å and 1 Cu at 1.95 Å (Cr–O–Cu 157°)"}, "shortest_distances_of_other_pairs_Å": {"Cu–Cu": 3.02, "Cu–Cr": 3.22, "Cr–Cr": 3.24}, "lowest_mixture_of_other_formulas": [{"formula": "CuCrO4", "space_group": "C2/c", "share_of_atoms": 0.545, "formation_energy_eV_per_atom": -1.362, "structure_is_from": "our own calculations"}, {"formula": "CrO2", "space_group": "P4_2/mnm", "share_of_atoms": 0.273, "formation_energy_eV_per_atom": -2.077, "structure_is_from": "the Materials Project"}, {"formula": "CuO", "space_group": "C2/c", "share_of_atoms": 0.182, "formation_energy_eV_per_atom": -0.813, "structure_is_from": "the Materials Project"}], "energy_above_that_mixture_meV_per_atom": 72}, "structure": {"cell": {"a": 7.492, "b": 8.102, "c": 10.075, "beta": 111.55}, "sites": [["Cu", "8f", 0.1916, 0.0706, 0.4893], ["Cr", "8f", 0.2298, 0.2697, 0.7875], ["O", "4e", 0, 0.6481, 0.25], ["O", "8f", 0.1225, 0.0895, 0.103], ["O", "8f", 0.2314, 0.2471, 0.368], ["O", "8f", 0.248, 0.404, 0.1272]], "relaxed_in": "r²SCAN+U (U = 3 eV on Cu and 1 eV on Cr)", "before_relaxation": {"source": "a guess, made by putting other elements into another crystal's structure, and relaxing or resizing it with learned potentials", "space_group": "C2/c", "cell": {"a": 7.507, "b": 8.161, "c": 9.945, "beta": 110.85}, "sites": [["Cu", "8f", 0.1898, 0.0684, 0.4875], ["Cr", "8f", 0.2329, 0.2654, 0.7903], ["O", "4e", 0, 0.6617, 0.25], ["O", "8f", 0.1194, 0.096, 0.1036], ["O", "8f", 0.2288, 0.2563, 0.3655], ["O", "8f", 0.2382, 0.41, 0.1252]]}}, "notes_on_the_results": {"notes": ["Another structure of this formula, one built by analogy in space group Fdd2, lies 10 meV per atom below the crystal. That structure has a formation energy of −1.395 eV per atom and 12.3 Å³ per atom, and is listed with 22 atoms in its primitive cell. On its own mesh of k-points, that structure's gap is 0.5 eV in r²SCAN+U (a full calculation may find another magnetic order, and a gap that differs by about 1 eV).", "Occupations of the d shells' natural orbitals, out of 1 for each spin, with U = 1 eV on Cr and 3 eV on Cu: Cu, majority 0.99 × 3, 0.98 × 2 and minority 0.99 × 3, 0.98, 0.42; Cr, majority 0.87, 0.48, 0.44, 0.41, 0.38 and minority 0.39, 0.38, 0.35, 0.33, 0.26.", "The electrons with a U may settle in several states, and this is the lowest that a search found in this cell.", "The band gap is indirect, from the zone-boundary point k = (0, 1, 0) to the zone-boundary point k = (0.5, 0.5, 0). Both edges of the gap belong to the spin of the negative moments. The least direct gap within one spin lies at a point near k = (0.62, 0, 0.06). Here k is in the reciprocal axes of the conventional cell."]}, "run_times": {"relaxation_and_ground_state": ["The learned potential PET-OMat, first guess at the structure, which DFT may not use (22 atoms): 11 s on 4 vCPUs (AMD EPYC).", "r²SCAN+U single point, 6 runs (22 atoms, spin-polarised): from 15 s (24 k-points, light settings) to 30 s (30 k-points) on 4 vCPUs (AMD EPYC), summing to 2.5 min.", "r²SCAN+U single point, 61 runs: from 8 s (22 atoms, 96 k-points, light settings) to 68 s (22 atoms, 96 k-points, spin-polarised, light settings) on 16 vCPUs (AMD EPYC), summing to 38 min.", "r²SCAN+U search for the lowest filling of the orbitals, 2 runs (22 atoms, 9 k-points, spin-polarised, light settings): 15 s to 2.7 min each on 4 vCPUs (AMD EPYC).", "r²SCAN+U relaxation, 4 runs: from 44 s (22 atoms, 144 k-points, 10 steps) to 1.7 min (44 atoms, 36 k-points, spin-polarised, 8 steps) on 16 vCPUs (AMD EPYC), summing to 4.6 min.", "r²SCAN+U single point with band energies, 2 runs (22 atoms, 324 k-points, spin-polarised): 51 s (bands at 50 k-points) and 78 s (bands at 224 k-points) on 16 vCPUs (AMD EPYC).", "Together these used 12 vCPU-hours."]}}